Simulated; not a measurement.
{"formula": "Cu2MgGeTe4", "space_group": "I-42m", "property": "point defect", "of": {"defect": "Cr on Mg's site"}, "method": {"name": "r²SCAN+rVV10 supercell at one k-point, searched from several starting structures in PBEsol, corrected for its size, and set against HSE06's band edges", "program": "VASP 6.6.1, with our DFT code for the band edges and the permittivity, and pydefect 0.10.1 for the correction", "known_error": "Twenty-nine levels of Ti to Cu, nearly all in tetrahedral semiconductors, were 0.2 eV from measured ones on average, but both in gaps of over 3.5 eV were 0.8 too high; formation energies were 0.5 eV off for Schottky and Frenkel pairs, nearly all in halides, and a like calculation of neutral oxygen vacancies was 0.8 eV off."}, "notes": ["The remaining notes are on the crystal's structure and ground state.", "The ground state's two gaps alone don't show whether spin–orbit coupling has inverted the bands.", "r²SCAN+rVV10 puts Cu's and Ag's filled d levels too high, so such a compound's gap is typically 0.6 to 1.1 eV too narrow, and can close.", "With spin–orbit coupling a gap in r²SCAN+rVV10 is usually too narrow, unless the bands are inverted, so it needn't be nearer the real one than the gap without."], "caution": "Some of these results are doubtful; see the notes after them.", "structure": {"cell": {"a": 6.142, "c": 11.887}, "sites": [["Cu", "4d", 0, 0.5, 0.25], ["Mg", "2a", 0, 0, 0], ["Ge", "2b", 0, 0, 0.5], ["Te", "8i", 0.2379, 0.2379, 0.3636]], "relaxed_in": "r²SCAN+rVV10", "starting_structure": "a calculated one from the Alexandria database"}, "values": {"host_band_gap_eV": 0.88, "stable_charges": [0, -1], "further_charges_may_be_stable": true, "transition_levels": [{"charges": "0/-1", "above_valence_band_eV": 0.71, "below_conduction_band_eV": 0.17}], "formation_energy_with_fermi_level_at_valence_band_top_eV": {"0": 0.9, "-1": 1.61, "-2": 3.44}, "formation_energy_with_fermi_level_in_mid_gap_eV": 0.9, "growth_for_these_energies": {"favours_the_defect": "most", "chemical_potentials_from_elements_at_0_K_eV": {"Cr": -1.09, "Mg": -1.92}, "in_equilibrium_with": ["the phases into which the crystal would decompose, in its place", "elemental Ge", "solid GeTe from Alexandria", "solid MgTe from the Materials Project", "solid CrGeTe₃ from the Materials Project"]}, "unpaired_electrons": {"0": 4, "-1": 5}}, "ground_state": {"method": "r²SCAN+rVV10", "program": "our DFT code", "energy_above_hull_meV_per_atom": 31, "magnetic_order": "none"}, "notes_on_the_results": {"notes": ["Charges from +4 to −4 were calculated, in a supercell of 48 atoms whose images lie 11.4 Å apart. There, at one mean-value k-point, away from Γ, VASP relaxed 49 defect structures with PBEsol, and then, with r²SCAN+rVV10, the best at each charge that the defect held. A relaxation stops, often at its first step in the second functional, once it is predicted to gain under 4 meV more in the first or 8 meV in the second, and that gain is counted. One that runs out of steps may have up to 50 meV left. The size correction (after Kumagai and Oba) uses a static permittivity of 11.1 to 12.3 by axis, from our DFT code's perturbation theory with r²SCAN. That functional gives this crystal a direct gap of only 0.43 eV, so the permittivity is a rough one, from a coarse k-mesh that avoids the points of high symmetry.", "Aligned by the mean electrostatic potential, HSE06's valence-band top lies 0.41 eV below r²SCAN+rVV10's, and its conduction-band bottom 0.10 eV above r²SCAN+rVV10's, whose gap is 0.36 eV with the supercell's settings. These values leave out spin–orbit coupling, which narrows the ground state's gap by 0.15 eV. Unless it is said below, a deep level stays put while those edges move, so its depth changes by that edge's shift.", "It isn't clear whether one of its orbitals shifts with a band edge from r²SCAN to HSE06, which leaves its donor level (between 0.55 and 0.88 eV below the conduction-band bottom) unsettled.", "At a charge of +1, with three unpaired electrons and 77% of the atoms' spin on one Cr, it has 4 Te at 2.71 Å, where Mg had 4 Te at 2.79 Å. At a charge of 0, with four unpaired electrons and 87% of the atoms' spin on one Cr, it has 4 Te at 2.72 Å, where Mg had 4 Te at 2.79 Å. At a charge of −1, with five unpaired electrons and 88% of the atoms' spin on one Cr, it has 4 Te at 2.72 Å, where Mg had 4 Te at 2.79 Å.", "These energies put the crystal 31 meV per atom above its competing phases of other formulas, so it is taken as level with them, which narrows the chemical potentials' range or fixes them.", "At a charge of +1 the defect can capture an electron from the conduction-band bottom, which frees 0.55 eV. Its luminescence isn't settled, since its level (+1/0) turns on whether one of its orbitals moves with a band edge, which is in doubt, so these numbers are only for information. The atoms then move, by 2.6 amu^½ Å in mass-weighted distance, and give 0.06 eV to phonons, so the emission peaks at 0.49 eV. They relax too little within the cell for the phonons' energy to be told from noise, but by a classical estimate the band is 0.13 eV wide at half its height at 300 K. As it came, that energy is 13 meV, for a Huang–Rhys factor of 4.4, which is only for information. The two states' parabolas cross 1.1 eV up, which is the classical barrier to capture without light. Any error in HSE06's gap passes into these energies.", "Where Cr has a partly filled d or f shell, its levels are less sure, since r²SCAN misplaces such a shell. At a charge of +2 a state with four unpaired electrons lay lowest in PBEsol, but had some of its charge in a band. So the one that was kept, with two unpaired electrons, may be an excited state, and that charge more stable than it seems. At a charge of −2 a state with four unpaired electrons lay lowest in PBEsol, but had some of its charge in a band. So the one that was kept, with two unpaired electrons, may be an excited state, and that charge more stable than it seems.", "The energy at a charge of +1 turns on whether one of its orbitals shifts with a band edge from r²SCAN to HSE06, so neither that nor its levels are settled. Whether a charge more positive than 0 is stable isn't known, since that turns on an energy that this method can't give.", "These numbers aren't settled, and are only for information. With the Fermi level at the valence-band top, the formation energy came out at 1.12 eV at a charge of +2 and 0.57 eV at +1. Counted from the valence-band top, the runs put the level (+1/0) at 0.33 eV.", "At a charge of −2, where it isn't stable, the last carriers may be the band's own, which only so small a cell holds near the defect. Only the nearest neighbours are listed, so longer bonds may be left out."]}, "run_times": {"this_property": ["Our DFT code, r²SCAN single point, 2 runs (8 atoms): 12 s (75 k-points) and 17 s (200 k-points) on 4 vCPUs (Intel Xeon 6975P-C).", "Our DFT code, r²SCAN single point with band energies, 3 runs (8 atoms): from 18 s (75 k-points, bands at 4 k-points) to 72 s (5×5×5 k-mesh, bands at 70 k-points) on 4 vCPUs, summing to 1.9 min.", "Our DFT code, HSE06 single point with band energies (8 atoms, 75 k-points, bands at 2 k-points): 58 s on 16 vCPUs (AMD EPYC).", "Our DFT code, HSE06 single point (8 atoms, 75 k-points): 30 s on 16 vCPUs (AMD EPYC).", "Our DFT code, r²SCAN DFPT permittivity and Born charges with their ground state (8 atoms, 32 k-points): 7.1 min on 4 vCPUs (Intel Xeon 6975P-C).", "Our DFT code, r²SCAN DFPT Γ-point phonons with their ground state (8 atoms, 32 k-points): 16 min on 4 vCPUs (AMD EPYC 9R45).", "pydefect, finite-size charge corrections, 52 runs: 2 to 3 s each on 4 vCPUs (AMD EPYC), summing to 1.9 min.", "Its runs, timed or not, include those on the perfect crystal, and any on an element, but not those behind its hull of competing phases."]}}